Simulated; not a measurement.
{"material": "amorphous SiO₂/largely crystalline HfO₂ with an oxide layer of B", "family": "dipole layers between amorphous silica and largely crystalline hafnia", "design": {"dopant": "B", "codopant": null, "share": 50}, "added_cations_1e14_per_cm2": {"B": 7.26}, "method": "Learned potentials made this structure. NEP89 quenched the two films, and PET-MAD relaxed them, and then, with every mass set to 25 u, melted the middle of the stack at 5000 K, held it at 3200 K for 4.5 ps, cooled it to 1400 K in 9 ps and then to 100 K, and relaxed it. r²SCAN at 500 eV (PAW, Γ point, dipole correction) then relaxed it for up to 12 steps, towards 0.12 eV/Å. Atoms tagged 0 stayed where the potentials put them, and those tagged 2 moved as one body. A threshold shift is the vacuum step of a blank, which is the same stack with a layer of HfO₂, less this stack's.", "check_against_measurements": "This method missed its check: for six elements, differences between mean shifts were 0.32 V off, where 0.25 was allowed and predicting no change gives 0.44. That supports a large change's direction, and not its size. The other quantities are unchecked. No measured shift was compared for B.", "limits": "There is no silicon channel, gate metal or fixed charge, and the layer was put at the interface by hand. The potentials have no explicit long-range electrostatics. PET-MAD's energies favour large dipoles more than r²SCAN's do, so it probably exaggerates differences between layers. The slab's free faces can set its gap.", "note": "This is one small glass. Its step scatters by about 0.8 V from glass to glass, so only the mean of many is a prediction. A state's shares are as the DFT code divides it among the atoms, and another division would give other shares.", "caution": "Some of these results are doubtful; see the notes after them.", "zero_of_the_shifts": "The blank only adds HfO₂ to HfO₂, which should shift nothing, yet its vacuum step lies 0.26 ± 0.05 V from that of the stack with no layer, for an unknown cause. So the zero of these shifts is unsure by about that much, and those from the blank were mostly more negative than the measured ones. This layer's mean shift is negative from the blank and positive from the stack with no layer, so the calculation doesn't show which way it moves a threshold.", "threshold_shift_of_all_cells_V": {"mean": -0.07, "standard_error": 0.08, "cells": 127, "mean_from_the_stack_with_no_layer": 0.189}, "r2SCAN": {"vacuum_step_hafnia_less_silica_eV": -0.732, "slab_gap_eV": 4.134, "highest_filled_state_shares": {"Si": 0.0, "O": 0.95, "Hf": 0.05, "B": 0.0}, "lowest_empty_state_shares": {"Si": 0.01, "O": 0.36, "Hf": 0.63, "B": 0.01}, "threshold_shift_V": -0.962, "largest_force_left_eV_per_angstrom": 0.046, "dopants": {"B": {"effective_coordination_number": 2.94, "oxygen_bond_angstrom": 1.369, "share_of_its_oxygens_on_Si": 0.18, "share_of_its_oxygens_on_Hf": 0.77}}, "Si_O_Si_bridges": 44, "oxygens_on_one_Si": 8, "O_O_bonds": 0}, "structure_from_the_learned_potentials": {"cell_angstrom": [10.5, 10.5, 29.0], "elements": "Si O O O O O Si O O O O O Si Si O Si O O O Si O O O Si O Si Si Si O O Si Si O Si Si Si O O O Si Si O Si O O Si O O O O O Si O Si O O O O Si O Si O Si O O O O O O O O O O O O O O O Hf Hf O O O O O Hf Hf Hf Hf O O O O O O O Hf O Hf Hf O Hf O Hf Hf O O O O O Hf O O O O O O Hf O O O Hf O O Hf Hf O Hf O O Hf O Hf Hf O Hf O O O O O O Hf Hf O B O O B O O B B O B O O O B O B O O B", "tags": "11011111001111111000010010000111011000100000100000101010101000101110011111122212122121211121221121222221222111211212211212111112221221221112221111111111111111111111", "positions_angstrom": [[9.946, 2.5, 11.849], [1.644, 5.149, 10.272], [5.498, 1.942, 7.953], [5.366, 8.08, 12.087], [5.827, 2.284, 11.989], [3.508, 6.816, 10.718], [2.36, 6.461, 9.614], [0.264, 6.128, 14.852], [8.62, 5.064, 6.854], [3.021, 6.167, 8.16], [3.308, 2.034, 12.598], [7.466, 4.09, 11.139], [5.932, 9.251, 11.096], [7.121, 3.153, 12.392], [3.093, 9.412, 15.809], [5.586, 5.093, 14.215], [6.05, 6.113, 10.594], [2.45, 4.68, 5.951], [6.457, 4.384, 8.182], [3.416, 8.642, 6.414], [3.221, 0.674, 7.593], [8.326, 5.85, 9.355], [1.993, 8.897, 7.21], [6.089, 3.212, 7.131], [6.046, 6.271, 15.207], [8.752, 9.887, 7.476], [2.376, 6.126, 6.645], [6.188, 8.374, 7.965], [5.011, 3.895, 6.128], [3.861, 1.82, 10.087], [0.85, 5.106, 11.669], [4.477, 1.514, 11.561], [9.232, 0.253, 6.176], [7.59, 5.643, 10.774], [2.051, 2.778, 13.301], [0.744, 7.982, 7.737], [3.233, 3.182, 7.946], [9.786, 8.64, 7.648], [1.187, 7.565, 9.28], [7.53, 5.58, 7.969], [8.826, 3.444, 6.755], [0.48, 1.343, 7.794], [0.002, 1.269, 6.234], [3.533, 9.895, 5.384], [0.318, 6.586, 12.024], [3.462, 3.5, 6.347], [7.404, 2.807, 6.283], [4.726, 8.61, 7.348], [8.807, 0.345, 8.795], [3.287, 2.171, 5.44], [4.814, 5.594, 12.848], [3.953, 1.818, 8.495], [4.548, 4.19, 15.146], [2.821, 0.724, 5.987], [1.868, 4.457, 12.863], [9.991, 2.781, 5.827], [3.605, 2.985, 17.405], [9.069, 2.975, 8.297], [4.878, 6.624, 11.58], [6.768, 6.92, 7.547], [9.789, 1.638, 8.854], [0.836, 6.633, 6.807], [4.829, 3.048, 16.298], [7.237, 9.408, 7.302], [4.902, 10.462, 11.442], [10.178, 1.789, 10.414], [0.672, 2.07, 12.834], [3.229, 7.18, 5.733], [1.272, 0.677, 5.473], [8.414, 6.49, 11.874], [6.768, 4.053, 13.713], [5.951, 8.743, 9.544], [9.524, 8.56, 12.116], [3.881, 5.211, 19.798], [3.321, 6.832, 14.813], [10.024, 5.327, 23.567], [1.967, 5.332, 23.606], [7.535, 3.584, 21.798], [4.696, 0.004, 19.488], [0.819, 0.077, 23.187], [9.66, 9.91, 16.212], [10.061, 3.576, 21.609], [1.968, 8.826, 23.606], [0.579, 8.946, 18.971], [4.768, 5.338, 23.548], [10.497, 10.385, 17.872], [3.399, 8.831, 22.071], [9.924, 3.561, 19.532], [7.962, 9.302, 15.495], [7.104, 0.812, 16.353], [4.77, 1.838, 23.549], [4.017, 0.06, 17.641], [10.061, 7.078, 21.61], [4.81, 7.083, 21.589], [2.188, 3.047, 14.891], [3.521, 1.825, 19.935], [8.652, 5.334, 22.094], [5.021, 1.653, 15.495], [8.651, 1.834, 22.094], [0.819, 7.079, 23.188], [7.537, 7.086, 21.798], [6.06, 0.086, 23.181], [4.769, 8.836, 23.545], [7.348, 6.442, 17.05], [0.82, 3.578, 23.188], [2.281, 0.078, 21.788], [4.809, 3.582, 21.593], [5.983, 1.76, 19.326], [6.653, 8.24, 16.701], [1.264, 6.294, 18.816], [6.061, 3.585, 23.181], [3.771, 8.791, 19.967], [5.765, 9.887, 15.079], [7.209, 5.336, 23.611], [1.824, 0.628, 16.902], [2.283, 3.582, 21.791], [10.024, 8.835, 23.566], [10.091, 7.262, 19.415], [7.482, 9.57, 11.392], [1.971, 1.828, 23.606], [0.096, 1.878, 18.243], [6.061, 7.086, 23.178], [9.175, 5.326, 19.954], [6.388, 6.127, 18.733], [4.739, 7.002, 19.367], [7.543, 1.908, 18.136], [8.773, 5.181, 15.867], [3.4, 1.831, 22.074], [7.212, 1.838, 23.616], [7.533, 0.088, 21.799], [4.602, 8.082, 15.801], [7.209, 8.837, 23.612], [3.399, 5.333, 22.074], [4.606, 3.326, 19.318], [2.28, 7.081, 21.786], [8.651, 8.837, 22.092], [2.038, 5.035, 16.878], [6.012, 3.378, 17.377], [1.338, 3.927, 18.727], [4.808, 0.084, 21.592], [10.029, 1.828, 23.562], [10.059, 0.075, 21.607], [2.086, 5.398, 14.938], [1.528, 2.687, 16.984], [8.559, 2.194, 19.906], [1.594, 5.197, 18.181], [8.493, 2.263, 12.551], [8.396, 10.496, 18.527], [3.002, 10.341, 16.754], [8.674, 3.661, 17.669], [8.54, 8.646, 19.975], [8.382, 9.313, 12.394], [5.91, 0.607, 15.647], [4.173, 7.363, 17.534], [9.587, 7.221, 11.99], [10.117, 4.095, 11.603], [9.04, 7.048, 17.792], [10.406, 3.46, 16.032], [9.48, 6.296, 15.227], [6.386, 9.418, 19.299], [7.746, 9.51, 19.275], [8.688, 7.372, 15.119], [8.189, 9.791, 13.622], [9.314, 4.054, 16.494]]}, "structure_after_r2SCAN": {"cell_angstrom": [10.5, 10.5, 29.0], "elements": "Si O O O O O Si O O O O O Si Si O Si O O O Si O O O Si O Si Si Si O O Si Si O Si Si Si O O O Si Si O Si O O Si O O O O O Si O Si O O O O Si O Si O Si O O O O O O O O O O O O O O O Hf Hf O O O O O Hf Hf Hf Hf O O O O O O O Hf O Hf Hf O Hf O Hf Hf O O O O O Hf O O O O O O Hf O O O Hf O O Hf Hf O Hf O O Hf O Hf Hf O Hf O O O O O O Hf Hf O B O O B O O B B O B O O O B O B O O B", "tags": "11011111001111111000010010000111011000100000100000101010101000101110011111122212122121211121221121222221222111211212211212111112221221221112221111111111111111111111", "positions_angstrom": [[9.949, 2.41, 11.836], [1.615, 5.093, 10.208], [5.498, 1.942, 7.953], [5.37, 7.979, 12.072], [5.833, 2.191, 11.929], [3.492, 6.753, 10.704], [2.335, 6.429, 9.604], [0.342, 6.044, 14.8], [8.62, 5.064, 6.854], [3.021, 6.167, 8.16], [3.304, 1.893, 12.552], [7.458, 4.006, 11.065], [5.928, 9.164, 11.09], [7.129, 3.056, 12.314], [3.122, 9.291, 15.548], [5.595, 4.969, 14.092], [6.068, 6.065, 10.535], [2.45, 4.68, 5.951], [6.457, 4.384, 8.182], [3.416, 8.642, 6.414], [3.221, 0.674, 7.593], [8.347, 5.826, 9.346], [1.993, 8.897, 7.21], [6.089, 3.212, 7.131], [6.084, 6.161, 15.04], [8.752, 9.887, 7.476], [2.376, 6.126, 6.645], [6.188, 8.374, 7.965], [5.011, 3.895, 6.128], [3.871, 1.764, 10.075], [0.851, 5.005, 11.622], [4.485, 1.415, 11.535], [9.232, 0.253, 6.176], [7.598, 5.572, 10.752], [2.062, 2.659, 13.232], [0.744, 7.982, 7.737], [3.233, 3.182, 7.946], [9.786, 8.64, 7.648], [1.177, 7.547, 9.278], [7.53, 5.58, 7.969], [8.826, 3.444, 6.755], [0.48, 1.343, 7.794], [0.002, 1.269, 6.234], [3.533, 9.895, 5.384], [0.326, 6.475, 12.006], [3.462, 3.5, 6.347], [7.404, 2.807, 6.283], [4.726, 8.61, 7.348], [8.807, 0.345, 8.795], [3.287, 2.171, 5.44], [4.827, 5.44, 12.722], [3.953, 1.818, 8.495], [4.565, 4.073, 15.019], [2.821, 0.724, 5.987], [1.894, 4.327, 12.769], [9.991, 2.781, 5.827], [3.674, 2.786, 17.226], [9.069, 2.975, 8.297], [4.881, 6.538, 11.52], [6.768, 6.92, 7.547], [9.789, 1.638, 8.854], [0.836, 6.633, 6.807], [4.887, 2.891, 16.122], [7.237, 9.408, 7.302], [4.893, 10.365, 11.427], [10.215, 1.732, 10.398], [0.665, 1.962, 12.815], [3.229, 7.18, 5.733], [1.272, 0.677, 5.473], [8.421, 6.367, 11.888], [6.795, 3.944, 13.636], [5.917, 8.693, 9.534], [9.542, 8.447, 12.0], [3.863, 5.009, 19.575], [3.382, 6.69, 14.636], [10.038, 5.127, 23.346], [1.98, 5.133, 23.385], [7.549, 3.385, 21.577], [4.74, -0.187, 19.268], [0.832, -0.123, 22.966], [9.773, 9.746, 16.023], [10.075, 3.377, 21.389], [1.982, 8.626, 23.385], [0.619, 8.767, 18.78], [4.782, 5.139, 23.327], [10.583, 10.223, 17.689], [3.413, 8.632, 21.851], [9.96, 3.387, 19.328], [8.052, 9.177, 15.353], [7.169, 0.657, 16.143], [4.784, 1.638, 23.329], [4.117, -0.144, 17.392], [10.074, 6.879, 21.389], [4.823, 6.884, 21.368], [2.253, 2.921, 14.801], [3.547, 1.625, 19.709], [8.666, 5.135, 21.873], [5.1, 1.525, 15.277], [8.665, 1.635, 21.873], [0.833, 6.88, 22.968], [7.551, 6.887, 21.578], [6.074, -0.113, 22.961], [4.782, 8.636, 23.325], [7.359, 6.301, 16.869], [0.834, 3.378, 22.968], [2.294, -0.121, 21.567], [4.822, 3.382, 21.372], [6.019, 1.589, 19.108], [6.708, 8.119, 16.531], [1.318, 6.143, 18.674], [6.075, 3.386, 22.96], [3.796, 8.608, 19.738], [5.821, 9.75, 14.852], [7.222, 5.136, 23.39], [1.909, 0.486, 16.738], [2.297, 3.382, 21.57], [10.038, 8.635, 23.345], [10.115, 7.088, 19.213], [7.484, 9.462, 11.334], [1.984, 1.628, 23.385], [0.144, 1.72, 18.054], [6.075, 6.886, 22.957], [9.2, 5.144, 19.734], [6.372, 5.964, 18.531], [4.701, 6.802, 19.15], [7.584, 1.744, 17.93], [8.809, 5.05, 15.68], [3.414, 1.631, 21.853], [7.225, 1.638, 23.395], [7.547, -0.112, 21.579], [4.653, 7.98, 15.6], [7.222, 8.638, 23.391], [3.413, 5.134, 21.853], [4.642, 3.131, 19.145], [2.294, 6.882, 21.566], [8.665, 8.637, 21.872], [2.187, 4.906, 16.779], [6.088, 3.231, 17.166], [1.392, 3.77, 18.576], [4.822, -0.115, 21.372], [10.042, 1.628, 23.342], [10.073, -0.125, 21.386], [2.144, 5.278, 14.854], [1.595, 2.541, 16.846], [8.586, 2.022, 19.685], [1.686, 5.044, 18.058], [8.487, 2.16, 12.491], [8.468, 10.327, 18.299], [3.066, 10.192, 16.526], [8.721, 3.491, 17.455], [8.569, 8.469, 19.754], [8.429, 9.23, 12.3], [5.978, 0.466, 15.426], [4.208, 7.236, 17.31], [9.594, 7.107, 11.959], [10.113, 4.002, 11.584], [9.07, 6.884, 17.582], [10.513, 3.405, 15.88], [9.534, 6.183, 15.094], [6.448, 9.302, 19.079], [7.806, 9.358, 19.052], [8.734, 7.247, 14.922], [8.304, 9.765, 13.508], [9.374, 3.936, 16.312]]}, "notes_on_the_results": {"known_limit": "The melt's height was fixed by an assumed volume for each oxide, mostly near its crystal's, so the added thickness largely repeats that input, and says little about which volumes suit a glass. Also, the blank's own HfO₂ opens about two Si–O–Si bridges a cell, and leaves about four more oxygens on one Si, so a gain in bridges against the blank needn't mean that a layer makes any. "}, "run_times": ["melt and quench of 2 cells with the learned potential PET-MAD, 64 runs (164 atoms): 2,351 to 4,803 s each on 4 vCPUs (AMD EPYC, Intel Xeon).", "r²SCAN relaxation, 128 runs (164 atoms): 96 to 655 s each on 16 vCPUs (AMD EPYC, Intel Xeon).", "HSE06 single point, 4 runs (164 atoms): 414 to 902 s each on 16 vCPUs (AMD EPYC, Intel Xeon)."]}